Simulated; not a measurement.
{"formula": "Y10RhAl3", "space_group": "P6_3/mmc", "property": "orbital make-up of the electronic states", "method": {"name": "r²SCAN, with Löwdin's projections of the states", "program": "our DFT code", "known_error": "In our tests on 61 crystals, our DFT code and VASP agreed within 0.05 eV on a centre and 1 point on a share nine times in ten, but another choice of orbitals often changes a share by 10 to 60% of itself, and typically moves a centre by 0.1 eV, or by 0.3 for an early metal's d and 0.7 for a metal's p."}, "notes": ["Our DFT code projects the states on free atoms' orbitals, made orthogonal by Löwdin's method, and our own script averages over energy, so counts and shares are approximate.", "A shell's centre is the mean energy of the middle 80% of its filled states, over all its element's atoms, and its marks are the means around their 10% and 90% points. Its count includes its share of the bonds, so a formally empty shell has one too.", "Energies are from the Fermi level, and states are counted down to −12 eV, or −17 for Y 4d and Al 3p. A shell may have gaps between its marks, so its centre is a mean and needn't be a level. Weight in a distant band can pull a mark far out, and the centre too.", "Densities of states are of both spins, and are converged to about 5%, except beside narrow peaks and in dips. Those at the Fermi level are averaged over about 0.1 eV, so beside a steep edge they take in its tail.", "The rest of the states lies in shells that aren't named, such as most elements' outer s, or in no orbital, as between the atoms. Most metals' empty p shells aren't projected on, so their neighbours' counts and shares take in part of that weight.", "The d shell of Y is wide enough to take in part of the neighbours' states, so its weight in the filled states and at the Fermi level can be too high."], "values": {"filled_shells": {"Y 4d": {"electrons_per_atom": 2.0, "centre_eV": -1.34, "lower_mark_eV": -3.5, "upper_mark_eV": -0.2}, "Rh 4d": {"electrons_per_atom": 8.4, "centre_eV": -2.95, "lower_mark_eV": -3.2, "upper_mark_eV": -2.2}, "Al 3p": {"electrons_per_atom": 2.4, "centre_eV": -1.85, "lower_mark_eV": -4.0, "upper_mark_eV": -0.5}}, "states_at_the_fermi_level_per_eV_per_atom": 0.89, "mean_states_per_eV_per_atom_in_ranges_from_the_fermi_level": {"−1.5 to 0 eV": 0.87, "−0.3 to 0 eV": 0.77, "0 to 0.3 eV": 0.98, "0 to 1.5 eV": 1.09}, "shares_at_the_fermi_level_percent": {"Y 4d": 74, "Al 3p": 11, "Rh 4d": 1, "the rest": 13}, "states_at_the_fermi_level_per_eV_per_atom_of_its_element": {"Y 4d": 0.93, "Rh 4d": 0.14, "Al 3p": 0.47}}, "structure": {"cell": {"a": 9.647, "c": 9.589}, "sites": [["Y", "2a", 0, 0, 0], ["Y", "6h", 0.542, 0.084, 0.25], ["Y", "12k", 0.2072, 0.4144, 0.0599], ["Rh", "2c", "1/3", "2/3", 0.25], ["Al", "6h", 0.8867, 0.7734, 0.25]], "relaxed_in": "r²SCAN", "starting_structure": "a calculated one from the Materials Cloud three-dimensional crystals database, as copied in the data set Massive Atomic Diversity"}, "ground_state": {"method": "r²SCAN", "program": "our DFT code", "energy_above_hull_meV_per_atom": 2, "magnetic_order": "none"}, "notes_on_the_results": {"notes": ["Within 1.5 eV of the Fermi level the density of states, per eV and atom and averaged over about 0.1 eV, is highest (1.54) at +1.15 eV. Within 1.5 eV of the Fermi level it is lowest (0.52) at −1.45 eV."]}, "run_times": {"this_property": ["Our DFT code, r²SCAN single point with density of states (28 atoms, 100 k-points, 448-point k-mesh for the density of states): 47 s on 16 vCPUs (AMD EPYC)."]}}